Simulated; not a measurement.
{"formula": "Zr3Zn11", "space_group": "Immm", "property": "Bader charges", "method": {"name": "r²SCAN, with Bader's analysis of the density", "program": "our DFT code", "known_error": "In our tests on over 100 crystals, our DFT code's and VASP's mean charges of an element differed by 0.01 e in the median, and by about 0.3 e at most, in perchlorates, where our DFT code's match a calculation with all the electrons."}, "notes": ["Sites are numbered by element in the order of the structure's list, and are given only where an element's atoms differ by 0.05 e or more.", "A Bader charge is not an oxidation state: in a salt it's usually smaller, and in an alloy it also counts how the atoms share the space.", "Our own script averages the atoms' charges, and gives any maximum of the density on a bond between two like atoms of a non-metal or metalloid to those atoms.", "Electrons between the atoms, as in an electride, count as an atom's unless the density has a maximum there."], "structure": {"cell": {"a": 4.085, "b": 9.048, "c": 11.963}, "sites": [["Zr", "2a", 0, 0, 0], ["Zr", "4i", 0, 0, 0.2956], ["Zn", "2d", 0.5, 0, 0.5], ["Zn", "4h", 0, 0.1847, 0.5], ["Zn", "8l", 0, 0.2804, 0.1413], ["Zn", "8l", 0, 0.3674, 0.3451]], "relaxed_in": "r²SCAN", "starting_structure": "a calculated one from the Alexandria database"}, "values": {"mean_charges_e": {"Zr": 1.49, "Zn": -0.41}, "charges_of_unlike_sites_e": {"Zn1": -0.18, "Zn2": -0.25, "Zn3": -0.41, "Zn4": -0.54}, "mean_basin_volumes_Å3": {"Zr": 15.7, "Zn": 15.8}}, "ground_state": {"method": "r²SCAN", "program": "our DFT code", "energy_above_hull_meV_per_atom": 14, "magnetic_order": "none"}, "run_times": {"this_property": ["Our DFT code, r²SCAN single point with Bader charges (14 atoms, 432 k-points): 19 s on 16 vCPUs (AMD EPYC)."]}}